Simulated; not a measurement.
{"fragment": "Br", "formula": "Br", "covered_by": "Al*, 9 in the cell, or 6.5 a nm²", "face": "Al₃Ta(110)", "about": "Part of a network of reactions for the thermal atomic layer deposition of Al3Ta on itself. The slab was cut from the crystal at rev-vdW-DF2's lattice (a = 3.846, c = 8.550 Å), and is 8.1 Å thick, with its lowest 57% of atoms held and Al outermost. In rev-vdW-DF2 it had the lowest surface energy of 23 endings of 9 low-index faces that aren't polar, each in its smallest cell, at chemical potentials midway between those of the film's equilibria with its two neighbouring solids. In rev-vdW-DF2's tests of this slab with Cl, CO and an adatom, a finer k-mesh than the energies' moved an energy of adsorption by up to 0.01 eV (0.7%), a wider cell (where the site was the same) by 0.01 eV (0.6%), and more held layers by 0.04 eV (2.3%), where the percentages are of those energies' mean size.", "method": "Plane-wave PAW DFT in our DFT code. rev-vdW-DF2 made the structures and vibrations, from starts that learned potentials proposed, and r²SCAN+rVV10, optB88-vdW and RPBE are single points on those structures. optB88-vdW is close kin to rev-vdW-DF2, so their agreement shows little. RPBE has no dispersion, so it binds large fragments too weakly, to the slab and to each other. A star marks what is adsorbed. Energies are electronic, with no zero-point energy unless they say so. PET-MAD ran with D3 dispersion. The slab is Al66Ta18, with its lowest 48 atoms held, in a cell of 1.40 nm² by 25 Å, with a dipole correction. Its k-mesh is 2×2 shifted for structures and 3×3 for energies, which are extrapolated from a Gaussian smearing of 0.2 eV. Each energy had a search for lower electronic states. rev-vdW-DF2's also tested for a magnet, and the other methods have spin only where it found one. In a bond or a structure the slab's atoms are marked (s) and the layer's (l), and z is from the slab's highest atom under the layer alone. Atoms count as bonded within 1.22 times the sum of their covalent radii plus 0.1 Å, and hollows of different stacking aren't told apart. Wavenumbers are with the slab held still, so by the reduced mass the stretch of a bond to one of its atoms is too low, by up to about half where that atom is much the lighter. The layer is held still too, so the stretch of a heavy atom's bond to one of its light atoms can be several times too low. The layer serves as the surface. Its atoms stay near their places in the lowest arrangement found in which all touch the slab, and none of the slab's moves by over about 1.8 Å. Each energy is taken against that layer alone. Whatever the equation names is added to the whole layer. Whether such a layer would form, or last at a process's temperature, isn't tested here.", "the_layer_alone_in_rev-vdW-DF2": {"copies_by_their_bonds": {"Al to 5 Al": 5, "Al to 4 Al and 1 Ta": 4}, "contacts_of_bonding_length_between_copies": {"Al–Al": 8}}, "known_errors": ["Against 9 binding energies of H, O and small molecules on Ru, Rh and Ir, derived from measurements, the mean absolute error was 0.33 eV (29% of the mean size) in rev-vdW-DF2, 0.49 (43%) in r²SCAN+rVV10, 0.33 (29%) in optB88-vdW and 0.29 (25%) in RPBE. In rev-vdW-DF2, all of them were too strong. RPBE's error is mostly that of NH₃ and two alkanes, which it binds too weakly or not at all. In rev-vdW-DF2, 7 differences between them of over 0.2 eV (0.61 on average) were 25% off, and 100% had the right sign. So rev-vdW-DF2 missed our pass mark (0.2 eV and 25%, with differences under 50% off and 85% right in sign). Trends between faces are barely tested. No measured case had a halogen, a precursor or a large ligand, or was on Mo or a compound.", "That check is of clean faces. Among spectators only two values were checked, water's binding among O on Ru and CO's barrier to burning among O on Rh (with 0.44 of a layer, against the measured 0.5), and the mean absolute error was 0.18 eV (20% of the mean size) in rev-vdW-DF2, 0.33 (37%) in r²SCAN+rVV10, 0.18 (21%) in optB88-vdW and 0.27 (30%) in RPBE. These are too few for a pass.", "A lower arrangement may exist. A fragment that is no step's reactant has seldom had such a start.", "Of 161 random states and tops on covered faces, a search twice as long from another seed found one lower by over 0.1 eV for 29 (18%), by 1.12 eV at most, and only a higher one for 25. It found one for 1 of the 2 that had none.", "In 14 random cases with no spin in the narrower cells, VASP's r²SCAN+rVV10 gave the saddles' heights over their two ends within 0.008 eV of this program's on average (1.0% of their mean size), and 0.04 eV at worst."], "search": "The learned potential PET-MAD relaxed 32 starts. Another learned potential relaxed the lowest again, with more starts. DFT relaxed 5 of the proposed structures.", "reaction": "Br(g) → Br*", "its_energy_eV": {"covered": {"rev-vdW-DF2": -3.34, "r²SCAN+rVV10": -3.3, "optB88-vdW": -3.35, "RPBE": -2.8, "range": "0.55 eV, 17% of their mean size (0.05 eV without RPBE)", "signs": "agree"}, "clean": {"rev-vdW-DF2": -3.42, "r²SCAN+rVV10": -3.46, "optB88-vdW": -3.43, "RPBE": -3.04}}, "rise_from_the_clean_face_eV": {"rev-vdW-DF2": 0.08, "r²SCAN+rVV10": 0.16, "optB88-vdW": 0.08, "RPBE": 0.24, "range": "0.16 eV, 114% of their mean size (0.08 eV without RPBE)", "signs": "agree"}, "in_rev-vdW-DF2": {"bonded": "Br to 3 Al", "bonded_on_the_clean_face": "Br to 2 Al", "bonds_to_the_slab_Å": {"Br1–Al(s)": [2.67, 2.67], "Br1–Al(l)": [3.02]}, "bader_charge_e": -0.79, "work_function_eV": {"the_layer_alone": 4.29, "with_it": 4.37}, "wavenumbers_cm-1": "48 59 125", "structure_Å": "Br1 0.00 0.00 2.20; Al(s) -1.38 -0.63 0.00; Al(s) 1.39 -0.62 0.00; Al(l) 0.01 -2.94 1.47"}, "run_times": ["a search for a fragment's layers with the learned potential PET-MAD (114 atoms): 2,377 s on 16 vCPUs (AMD EPYC).", "anneals by molecular dynamics, and relaxations with a learned potential, and not DFT (93 atoms): 103 s on one shared H100.", "relaxations with a learned potential, and not DFT, 2 runs (93 to 94 atoms): 2 s each on one shared H100.", "rev-vdW-DF2 relaxation of a slab in our DFT code, 9 runs (93 to 94 atoms): 64 to 221 s each on 16 vCPUs (AMD EPYC, Intel Xeon).", "rev-vdW-DF2 single point on a slab in our DFT code, with a search for lower electronic states, 4 runs (93 to 94 atoms): 84 to 324 s each on 16 vCPUs (AMD EPYC, Intel Xeon).", "a search for a fragment's poses with the learned potential PET-MAD (94 atoms): 67 s on 16 vCPUs (Intel Xeon).", "r²SCAN+rVV10 single point on a slab in our DFT code, with a search for lower electronic states, 2 runs (93 to 94 atoms): 118 to 219 s each on 16 vCPUs (AMD EPYC).", "optB88-vdW single point on a slab in our DFT code, with a search for lower electronic states, 2 runs (93 to 94 atoms): 43 to 60 s each on 16 vCPUs (AMD EPYC).", "RPBE single point on a slab in our DFT code, with a search for lower electronic states, 2 runs (93 to 94 atoms): 56 to 87 s each on 16 vCPUs (AMD EPYC, Intel Xeon).", "rev-vdW-DF2 force constants of an adsorbate by finite differences in our DFT code (94 atoms): 92 s on 16 vCPUs (AMD EPYC)."]}